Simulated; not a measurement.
{"formula": "Mn5Co6Sb", "space_group": "Immm", "property": "plasma frequency and Fermi velocity", "method": {"name": "r²SCAN", "program": "The DFT code and BoltzTraP2 26.3.1", "known_error": "In our tests on 28 metals, its plasma frequencies missed the measured ones by 13% in the median and were mostly too high, most of all in the magnets Fe and FeSn, at 1.7 and 2.6 times the measured."}, "notes": ["BoltzTraP2 interpolated the bands from 14700 irreducible k-points. The sums over the Fermi surface are at 300 K, without spin–orbit coupling. The plasma frequency is Drude's, unscreened. All electrons are taken to have one mean free path λ, which isn't calculated. Correlations that make electrons heavier are left out.", "These are the figures of the magnetic order that is given, and can change much with that order.", "The remaining notes are on the crystal's structure and ground state.", "r²SCAN puts the magnetic metals Cr, Fe and Co too low in energy beside many of their compounds, so one that has been made can seem unstable, most of all where that element is among its competing phases.", "r²SCAN can give a metal moments that are too large, or that the real one lacks, and can choose the wrong order.", "r²SCAN's large moments on Mn made several metals' volumes over 5% too large in our tests."], "values": {"plasma_frequency_eV": 2.87, "rms_fermi_velocity_1e5_m_per_s": 2.47, "resistivity_times_mean_free_path_1e-16_ohm_m2": 16.9, "lowest_plasma_frequency_eV": 2.55, "highest_plasma_frequency_eV": 3.09, "resistivity_times_mean_free_path_along_best_axis_1e-16_ohm_m2": 15.5, "resistivity_times_mean_free_path_along_worst_axis_1e-16_ohm_m2": 20.4, "spin_polarisation_of_current_percent": 100}, "structure": {"cell": {"a": 4.078, "b": 5.793, "c": 12.276}, "sites": [["Mn", "2a", 0, 0, 0], ["Mn", "4i", 0, 0, 0.331], ["Mn", "4j", 0.5, 0, 0.1676], ["Co", "4h", 0, 0.2606, 0.5], ["Co", "8l", 0, 0.245, 0.1696], ["Sb", "2d", 0.5, 0, 0.5]], "relaxed_in": "r²SCAN", "starting_structure": "a guess, made by putting other elements into another crystal's structure, and relaxing or resizing it with learned potentials"}, "ground_state": {"method": "r²SCAN", "program": "dft", "energy_above_hull_meV_per_atom": 38, "magnetic_order": "ferromagnetic"}, "notes_on_the_results": {"notes": ["The plasma frequency is 3.09 eV along a, 2.95 along b and 2.55 along c, with a root mean square of 2.87.", "The resistivity times λ is 15.5 × 10⁻¹⁶ Ω m² along b, 15.6 along a and 20.4 along c, with a harmonic mean of 16.9.", "The mean plasma frequency is 2.87 eV for the majority spin and 0.01 eV for the minority spin, which add in squares. In these sums the two spins have 0.62 and 0.00 states per eV and atom. With one relaxation time, the current's spin polarisation is 100%, in favour of the majority spin."]}, "run_times": {"this_property": ["r²SCAN single point with band energies, 73 runs (12 atoms, 576 k-points, spin-polarised): from 21 s (bands at 341 k-points) to 51 s (bands at 342 k-points) on 16 vCPUs (AMD EPYC), summing to 44 min.", "BoltzTraP2, band interpolation and Boltzmann transport, 4 runs (12 atoms): from 6 s (17 bands, 93 irreducible k-points) to 22 s (18 bands, 1,734 irreducible k-points) on 4 vCPUs (AMD EPYC), summing to 44 s.", "BoltzTraP2, band interpolation and Boltzmann transport, 2 runs (12 atoms, 19 bands): 1.8 min (5,117 irreducible k-points) and 16 min (14,700 irreducible k-points) on 32 vCPUs.", "Together these used 21 vCPU-hours."]}}